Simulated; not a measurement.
{"formula": "Ta2FeSi2", "space_group": "C2/m", "property": "orbital make-up of the electronic states", "method": {"name": "r²SCAN, with Löwdin's projections of the states", "program": "our DFT code", "known_error": "In our tests on 61 crystals, our DFT code and VASP agreed within 0.05 eV on a centre and 1 point on a share nine times in ten, but another choice of orbitals often changes a share by 10 to 60% of itself, and typically moves a centre by 0.1 eV, or by 0.3 for an early metal's d and 0.7 for a metal's p."}, "notes": ["Our DFT code projects the states on free atoms' orbitals, made orthogonal by Löwdin's method, and our own script averages over energy, so counts and shares are approximate.", "A shell's centre is the mean energy of the middle 80% of its filled states, over all its element's atoms, and its marks are the means around their 10% and 90% points. Its count includes its share of the bonds, so a formally empty shell has one too.", "Energies are from the Fermi level, and states are counted down to −12 eV, or −17 for Ta 5d and Si 3p. A shell may have gaps between its marks, so its centre is a mean and needn't be a level. Weight in a distant band can pull a mark far out, and the centre too.", "Densities of states are of both spins, and are converged to about 5%, except beside narrow peaks and in dips. Those at the Fermi level are averaged over about 0.1 eV, so beside a steep edge they take in its tail.", "The rest of the states lies in shells that aren't named, such as most elements' outer s, or in no orbital, as between the atoms. Most metals' empty p shells aren't projected on, so their neighbours' counts and shares take in part of that weight.", "These states are calculated without spin–orbit coupling, which would split Ta 5d.", "The remaining notes are on the crystal's structure and ground state.", "r²SCAN puts the magnetic metals Cr, Fe and Co too low in energy beside many of their compounds, so one that has been made can seem unstable, most of all where that element is among its competing phases."], "caution": "The crystal's structure or ground state is in some doubt; see the notes after the results.", "values": {"filled_shells": {"Ta 5d": {"electrons_per_atom": 4.2, "centre_eV": -2.93, "lower_mark_eV": -6.9, "upper_mark_eV": -0.6}, "Fe 3d": {"electrons_per_atom": 7.1, "centre_eV": -2.13, "lower_mark_eV": -4.5, "upper_mark_eV": -0.6}, "Si 3p": {"electrons_per_atom": 2.9, "centre_eV": -4.47, "lower_mark_eV": -7.8, "upper_mark_eV": -2.2}}, "states_at_the_fermi_level_per_eV_per_atom": 0.43, "mean_states_per_eV_per_atom_in_ranges_from_the_fermi_level": {"−1.5 to 0 eV": 0.67, "−0.3 to 0 eV": 0.6, "0 to 0.3 eV": 0.32, "0 to 1.5 eV": 0.51}, "shares_at_the_fermi_level_percent": {"Ta 5d": 50, "Fe 3d": 37, "Si 3p": 6, "the rest": 6}, "states_at_the_fermi_level_per_eV_per_atom_of_its_element": {"Ta 5d": 0.54, "Fe 3d": 0.8, "Si 3p": 0.068}}, "structure": {"cell": {"a": 9.536, "b": 3.73, "c": 9.004, "beta": 118.88}, "sites": [["Ta", "4i", 0.0084, 0, 0.1768], ["Ta", "4i", 0.1899, 0, 0.6003], ["Fe", "4i", 0.2788, 0, 0.1259], ["Si", "4i", 0.3565, 0, 0.9273], ["Si", "4i", 0.4848, 0, 0.6225]], "relaxed_in": "r²SCAN", "starting_structure": "a calculated one from the Alexandria database"}, "ground_state": {"method": "r²SCAN", "program": "our DFT code", "energy_above_hull_meV_per_atom": 56, "magnetic_order": "antiferromagnetic"}, "notes_on_the_results": {"notes": ["Within 1.5 eV of the Fermi level the density of states, per eV and atom and averaged over about 0.1 eV, is highest (0.92) at −1.10 eV. Within 1.5 eV of the Fermi level it is lowest (0.29) at +0.15 eV.", "The remaining notes are on the crystal's structure and ground state.", "DFT often gives a metal weak moments that the real one lacks, so this one's may not be real."]}, "run_times": {"this_property": ["Our DFT code, r²SCAN single point with density of states (20 atoms, 250 k-points, 1,296-point k-mesh for the density of states, spin-polarised): 2.7 min on 16 vCPUs (AMD EPYC)."]}}